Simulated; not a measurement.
{"formula": "Sr2ZnRuO6", "space_group": "P2_1/c", "property": "electric field gradients and quadrupole couplings", "method": {"name": "r²SCAN", "program": "dft", "known_error": "In our tests on 74 crystals, none a known magnet or with a U, 83 quadrupole couplings lay typically 10% from the measured ones, but small ones can be far off, and in four salts with nearly degenerate d orbitals Fe's Mössbauer splittings were mostly 1.6 to 3 times too large."}, "notes": ["The gradients are for atoms at rest. Vzz is the tensor's principal value of largest size. A coupling is the size of eQVzz/h, for the isotope's tabulated quadrupole moment Q (Stone, IAEA, INDC(NDS)-0833, 2021). A site's number counts its element's sites in the structure's order.", "The gradients are those of the magnetic state, whose order, uneven filling of the orbitals or slight distortion can give a site a gradient or an asymmetry that the structure's symmetry forbids. Where it makes a site's atoms differ, the largest is given. An NQR line leaves out the hyperfine field of that order, which would split it.", "The remaining notes are on the crystal's structure and ground state.", "Without a U, r²SCAN can turn an insulating oxide or halide with moments into a metal.", "r²SCAN can give a metal moments that are too large, or that the real one lacks, and can choose the wrong order."], "caution": "Some of these results are doubtful; see the notes after them.", "structure": {"cell": {"a": 5.594, "b": 5.559, "c": 9.647, "beta": 125.36}, "sites": [["Sr", "4e", 0.2519, 0.0161, 0.7496], ["Zn", "2a", 0, 0, 0], ["Ru", "2d", 0.5, 0, 0.5], ["O", "4e", 0.2103, 0.004, 0.2592], ["O", "4e", 0.2643, 0.72, 0.0257], ["O", "4e", 0.3073, 0.2369, 0.0252]], "relaxed_in": "r²SCAN", "starting_structure": "a calculated one from the Open Quantum Materials Database"}, "values": {"sites": {"Sr": {"Vzz_1e21_V_per_m2": -3.02, "asymmetry": 0.66, "isotope": "87Sr", "quadrupole_coupling_size_MHz": 22.3, "highest_NQR_line_MHz": 3.58}, "Zn": {"Vzz_1e21_V_per_m2": 0.32, "asymmetry": 0.24, "Vzz_axis": "at 62° to its shortest bond (to O)", "isotope": "67Zn", "quadrupole_coupling_size_MHz": 0.949, "highest_NQR_line_MHz": 0.281}, "Ru": {"Vzz_1e21_V_per_m2": -1.15, "asymmetry": 0.21, "isotope": "101Ru", "quadrupole_coupling_size_MHz": 12.8, "highest_NQR_line_MHz": 3.82}, "O1": {"Vzz_1e21_V_per_m2": 6.63, "asymmetry": 0.14, "isotope": "17O", "quadrupole_coupling_size_MHz": 4.11, "highest_NQR_line_MHz": 1.23}, "O2": {"Vzz_1e21_V_per_m2": 6.7, "asymmetry": 0.06, "isotope": "17O", "quadrupole_coupling_size_MHz": 4.15, "highest_NQR_line_MHz": 1.24}, "O3": {"Vzz_1e21_V_per_m2": 6.53, "asymmetry": 0.15, "isotope": "17O", "quadrupole_coupling_size_MHz": 4.04, "highest_NQR_line_MHz": 1.21}}}, "ground_state": {"method": "r²SCAN", "program": "dft", "energy_above_hull_meV_per_atom": 10, "magnetic_order": "ferromagnetic"}, "notes_on_the_results": {"notes": ["At Sr, Ru, O1, O2 and O3, a coarser mesh of k-points may change the gradient by up to a quarter, or by 0.04 × 10²¹ V/m² where it is small.", "The remaining notes are on the crystal's structure and ground state.", "The ground state leaves out spin–orbit coupling, which is strong on Ru, and can change or remove the moments, and with them the order and any gap."]}, "run_times": {"this_property": ["r²SCAN single point with electric field gradients, 2 runs (20 atoms, spin-polarised): 76 s (350 k-points) and 92 s (768 k-points) on 16 vCPUs (AMD EPYC)."]}}